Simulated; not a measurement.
{"material": "amorphous SiO₂/largely crystalline HfO₂ with an oxide layer of 50% In and 50% Li", "family": "dipole layers between amorphous silica and largely crystalline hafnia", "design": {"dopant": "Li", "codopant": "In", "share": 50}, "added_cations_1e14_per_cm2": {"In": 3.63, "Li": 3.63}, "method": "Learned potentials made this structure. NEP89 quenched the two films, and PET-MAD relaxed them, and then, with every mass set to 25 u, melted the middle of the stack at 5000 K, held it at 3200 K for 4.5 ps, cooled it to 1400 K in 9 ps and then to 100 K, and relaxed it. r²SCAN at 500 eV (PAW, Γ point, dipole correction) then relaxed it for up to 12 steps, towards 0.12 eV/Å. Atoms tagged 0 stayed where the potentials put them, and those tagged 2 moved as one body. The undoped stacks' and crystalline oxides' values were calculated beforehand in the DFT code, with the same PAW files. A threshold shift is the vacuum step of a blank, which is the same stack with a layer of HfO₂, less this stack's.", "check_against_measurements": "This method missed its check: for six elements, differences between mean shifts were 0.32 V off, where 0.25 was allowed and predicting no change gives 0.44. That supports a large change's direction, and not its size. The other quantities are unchecked. No measured shift was compared for In. No measured shift was compared for Li.", "limits": "There is no silicon channel, gate metal or fixed charge, and the layer was put at the interface by hand. The potentials have no explicit long-range electrostatics. PET-MAD's energies favour large dipoles more than r²SCAN's do, so it probably exaggerates differences between layers. The slab's free faces can set its gap. The melt's height is fixed by an assumed volume for each oxide, which the added thickness mostly repeats.", "note": "This is one small glass. Its step scatters from glass to glass by 0.6 to 1.2 V, depending on the layer, so only the mean of many is a prediction. A state's shares are as the DFT code divides it among the atoms, and another division would give other shares.", "zero_of_the_shifts": "The blank only adds HfO₂ to HfO₂, which should shift nothing, yet its vacuum step lies 0.26 ± 0.05 V from that of the stack with no layer, for an unknown cause. So the zero of these shifts is unsure by about that much, and those from the blank were mostly more negative than the measured ones.", "threshold_shift_of_all_cells_V": {"mean": -0.662, "standard_error": 0.074, "cells": 127, "mean_from_the_stack_with_no_layer": -0.394}, "r2SCAN": {"vacuum_step_hafnia_less_silica_eV": 1.264, "slab_gap_eV": 2.896, "highest_filled_state_shares": {"O": 0.96, "Si": 0.0, "Hf": 0.04, "Li": 0.0, "In": 0.0}, "lowest_empty_state_shares": {"O": 0.67, "Si": 0.18, "Hf": 0.01, "Li": 0.04, "In": 0.09}, "threshold_shift_V": -2.96, "largest_force_left_eV_per_angstrom": 0.077, "dopants": {"In": {"effective_coordination_number": 4.78, "oxygen_bond_angstrom": 2.115, "share_of_its_oxygens_on_Si": 0.33, "share_of_its_oxygens_on_Hf": 0.78}, "Li": {"effective_coordination_number": 2.93, "oxygen_bond_angstrom": 1.995, "share_of_its_oxygens_on_Si": 0.77, "share_of_its_oxygens_on_Hf": 0.31}}, "Si_O_Si_bridges": 42, "oxygens_on_one_Si": 12, "O_O_bonds": 0}, "structure_from_the_learned_potentials": {"cell_angstrom": [10.5, 10.5, 28.0], "elements": "O O O O O Si Si O O O O O O O Si O O Si O O O Si Si Si Si O O Si O O O Si O Si O O O O O O O Si O O O Si O Si O O Si Si O O Si O Si O O Si Si O O O Si O Si O O Si O Si O O O O Hf Hf O Hf Hf O O O O O O O O Hf O O Hf Hf O Hf O Hf Hf O O O Hf O Hf Hf O Hf O Hf O O O O Hf O Hf Hf O Hf O Hf O Hf O O O O O O O O O O O O O O O Hf Hf Hf O O Li O Li O In Li O O Li O O In O In O In", "tags": "0001000011000001111000010111010011111001001001101011111011010011100111102112122122111112222121222111112112221121221212221112111222121122212121121111111111111111", "positions_angstrom": [[8.595, 2.858, 5.096], [7.49, 2.323, 7.406], [4.572, 2.184, 7.69], [1.857, 6.58, 11.681], [8.938, 7.068, 8.347], [7.246, 3.088, 5.997], [4.482, 1.883, 6.101], [7.182, 4.684, 6.28], [5.163, 4.035, 11.627], [4.799, 0.096, 9.329], [0.291, 10.341, 7.76], [3.583, 8.041, 5.644], [9.866, 8.601, 6.054], [5.073, 6.066, 6.208], [10.054, 2.414, 5.698], [7.858, 3.382, 11.723], [10.031, 5.076, 16.721], [4.834, 1.728, 9.245], [3.664, 2.463, 10.091], [5.875, 2.416, 5.417], [7.478, 7.368, 6.246], [3.532, 6.531, 6.248], [8.811, 2.454, 8.328], [2.864, 7.848, 11.828], [6.568, 6.095, 6.783], [8.929, 3.713, 9.294], [2.449, 0.088, 10.293], [3.61, 3.823, 10.985], [2.935, 6.519, 7.769], [3.526, 5.033, 9.775], [10.207, 0.818, 5.36], [3.209, 9.513, 6.232], [10.222, 4.631, 11.44], [8.986, 8.408, 11.089], [0.978, 1.111, 12.267], [3.53, 0.655, 12.9], [8.98, 1.142, 9.232], [2.65, 5.409, 5.434], [6.499, 6.269, 8.404], [6.186, 2.189, 10.065], [4.184, 0.282, 5.856], [2.167, 3.931, 5.975], [0.977, 5.704, 9.421], [8.343, 9.506, 7.873], [10.048, 2.59, 7.308], [7.736, 6.737, 9.399], [2.48, 3.89, 12.042], [9.527, 10.202, 8.77], [7.839, 5.59, 10.501], [0.786, 3.398, 5.272], [9.364, 4.815, 15.208], [2.316, 0.228, 11.952], [9.821, 9.474, 10.174], [3.564, 8.24, 10.282], [0.551, 5.99, 10.97], [2.064, 4.099, 7.61], [3.452, 9.677, 9.412], [4.989, 5.671, 14.822], [1.741, 9.798, 5.636], [8.762, 4.298, 10.776], [8.673, 8.107, 7.078], [3.147, 9.31, 7.834], [9.918, 7.108, 11.038], [4.007, 7.413, 12.853], [7.037, 1.312, 14.117], [3.262, 2.797, 5.571], [2.335, 5.307, 8.68], [7.563, 8.067, 10.318], [6.181, 1.898, 12.843], [6.33, 2.854, 11.563], [8.792, 8.913, 12.585], [0.245, 10.005, 6.17], [3.923, 2.733, 22.837], [7.322, 4.868, 18.015], [9.799, 6.074, 14.281], [1.481, 2.732, 22.898], [9.304, 1.662, 15.922], [2.63, 4.482, 22.472], [9.131, 7.981, 20.883], [6.779, 9.569, 16.797], [0.042, 6.231, 21.374], [9.171, 9.736, 22.834], [4.74, 6.156, 19.261], [0.501, 0.883, 16.758], [2.872, 9.379, 15.098], [10.224, 8.032, 16.979], [4.114, 1.895, 16.088], [9.171, 2.736, 22.836], [6.729, 2.734, 22.891], [2.63, 0.981, 22.471], [6.41, 0.984, 21.073], [9.914, 3.338, 14.779], [7.876, 4.483, 22.465], [3.921, 4.257, 18.748], [1.481, 9.73, 22.896], [0.044, 2.733, 21.368], [9.133, 0.99, 20.88], [6.643, 2.909, 17.373], [1.412, 9.272, 16.479], [0.131, 9.405, 14.78], [2.53, 10.367, 17.909], [8.446, 10.379, 16.174], [2.63, 7.98, 22.474], [2.83, 2.335, 18.67], [6.352, 5.934, 16.37], [5.292, 6.234, 21.363], [6.406, 4.484, 21.074], [7.877, 7.982, 22.466], [7.55, 8.608, 18.364], [4.35, 0.874, 18.198], [3.883, 0.984, 20.886], [5.102, 4.305, 17.049], [6.73, 6.234, 22.889], [3.923, 9.736, 22.843], [4.053, 7.96, 18.669], [3.882, 7.988, 20.887], [9.375, 8.26, 18.81], [7.88, 0.984, 22.463], [1.158, 0.982, 21.082], [0.046, 9.731, 21.367], [10.262, 6.334, 19.127], [1.138, 1.214, 18.681], [2.388, 4.923, 17.744], [5.292, 2.733, 21.365], [5.321, 2.733, 19.111], [8.65, 2.62, 17.499], [0.111, 2.832, 19.258], [1.156, 4.484, 21.086], [1.483, 6.231, 22.904], [3.926, 6.234, 22.84], [0.019, 9.851, 19.213], [6.731, 9.734, 22.892], [2.157, 7.878, 18.111], [4.887, 7.38, 16.907], [9.128, 4.489, 20.881], [3.879, 4.487, 20.884], [9.171, 6.233, 22.845], [4.941, 9.674, 19.249], [1.158, 7.978, 21.085], [4.211, 0.368, 14.892], [5.292, 9.734, 21.368], [1.079, 6.266, 17.335], [1.786, 7.113, 15.675], [6.408, 7.984, 21.075], [4.17, 3.823, 15.542], [8.622, 1.146, 13.807], [0.913, 3.18, 12.728], [7.746, 4.915, 15.356], [9.238, 4.368, 18.67], [4.498, 6.716, 9.337], [4.775, 9.935, 16.65], [6.185, 10.487, 14.531], [5.0, 5.673, 13.001], [6.404, 0.947, 17.732], [1.956, 9.125, 12.259], [10.102, 10.405, 13.102], [7.084, 2.303, 15.401], [3.723, 7.326, 15.03], [7.294, 7.742, 15.739], [9.204, 7.911, 14.985]]}, "structure_after_r2SCAN": {"cell_angstrom": [10.5, 10.5, 28.0], "elements": "O O O O O Si Si O O O O O O O Si O O Si O O O Si Si Si Si O O Si O O O Si O Si O O O O O O O Si O O O Si O Si O O Si Si O O Si O Si O O Si Si O O O Si O Si O O Si O Si O O O O Hf Hf O Hf Hf O O O O O O O O Hf O O Hf Hf O Hf O Hf Hf O O O Hf O Hf Hf O Hf O Hf O O O O Hf O Hf Hf O Hf O Hf O Hf O O O O O O O O O O O O O O O Hf Hf Hf O O Li O Li O In Li O O Li O O In O In O In", "tags": "0001000011000001111000010111010011111001001001101011111011010011100111102112122122111112222121222111112112221121221212221112111222121122212121121111111111111111", "positions_angstrom": [[8.595, 2.858, 5.096], [7.49, 2.323, 7.406], [4.572, 2.184, 7.69], [1.839, 6.619, 11.648], [8.938, 7.068, 8.347], [7.246, 3.088, 5.997], [4.482, 1.883, 6.101], [7.182, 4.684, 6.28], [5.152, 4.072, 11.564], [4.798, 0.108, 9.336], [0.291, 10.341, 7.76], [3.583, 8.041, 5.644], [9.866, 8.601, 6.054], [5.073, 6.066, 6.208], [10.054, 2.414, 5.698], [7.833, 3.381, 11.692], [10.035, 5.043, 16.365], [4.825, 1.738, 9.244], [3.658, 2.465, 10.09], [5.875, 2.416, 5.417], [7.478, 7.368, 6.246], [3.532, 6.531, 6.248], [8.811, 2.454, 8.328], [2.833, 7.899, 11.766], [6.568, 6.095, 6.783], [8.907, 3.729, 9.27], [2.373, 0.126, 10.15], [3.59, 3.832, 10.975], [2.935, 6.519, 7.769], [3.534, 5.032, 9.753], [10.207, 0.818, 5.36], [3.209, 9.513, 6.232], [10.214, 4.616, 11.397], [8.958, 8.37, 11.057], [0.933, 1.163, 12.122], [3.51, 0.686, 12.692], [8.986, 1.143, 9.226], [2.65, 5.409, 5.434], [6.499, 6.269, 8.404], [6.194, 2.253, 9.972], [4.184, 0.282, 5.856], [2.167, 3.931, 5.975], [0.977, 5.694, 9.41], [8.343, 9.506, 7.873], [10.048, 2.59, 7.308], [7.736, 6.724, 9.393], [2.428, 3.922, 11.991], [9.527, 10.202, 8.77], [7.813, 5.581, 10.493], [0.786, 3.398, 5.272], [9.368, 4.774, 14.86], [2.256, 0.277, 11.81], [9.794, 9.469, 10.173], [3.542, 8.267, 10.226], [0.546, 5.977, 10.967], [2.064, 4.099, 7.61], [3.44, 9.702, 9.389], [4.969, 5.64, 14.6], [1.741, 9.798, 5.636], [8.75, 4.296, 10.767], [8.673, 8.107, 7.078], [3.147, 9.31, 7.834], [9.894, 7.083, 10.94], [4.042, 7.494, 12.71], [7.0, 1.24, 13.906], [3.262, 2.797, 5.571], [2.335, 5.307, 8.68], [7.534, 8.06, 10.282], [6.09, 1.85, 12.678], [6.306, 2.883, 11.49], [8.757, 8.845, 12.549], [0.245, 10.005, 6.17], [3.916, 2.682, 22.516], [7.36, 4.867, 17.686], [9.81, 6.019, 13.911], [1.475, 2.682, 22.576], [9.293, 1.622, 15.665], [2.624, 4.431, 22.151], [9.124, 7.931, 20.562], [6.761, 9.512, 16.529], [0.036, 6.18, 21.052], [9.165, 9.686, 22.512], [4.722, 6.107, 18.941], [0.495, 0.862, 16.493], [2.834, 9.38, 14.882], [10.232, 7.969, 16.671], [4.088, 1.88, 15.841], [9.164, 2.686, 22.515], [6.723, 2.683, 22.569], [2.623, 0.931, 22.15], [6.404, 0.934, 20.751], [9.935, 3.288, 14.45], [7.87, 4.433, 22.143], [3.907, 4.215, 18.432], [1.475, 9.68, 22.575], [0.038, 2.683, 21.046], [9.127, 0.939, 20.558], [6.63, 2.863, 17.116], [1.375, 9.285, 16.248], [0.129, 9.395, 14.551], [2.534, 10.343, 17.67], [8.42, 10.359, 15.891], [2.623, 7.93, 22.152], [2.824, 2.322, 18.4], [6.403, 5.894, 16.088], [5.286, 6.184, 21.042], [6.4, 4.434, 20.752], [7.871, 7.932, 22.144], [7.566, 8.525, 18.056], [4.347, 0.841, 17.959], [3.876, 0.934, 20.564], [5.137, 4.261, 16.77], [6.724, 6.184, 22.568], [3.917, 9.686, 22.522], [4.053, 7.919, 18.383], [3.875, 7.937, 20.565], [9.386, 8.191, 18.506], [7.873, 0.934, 22.142], [1.152, 0.932, 20.76], [0.039, 9.681, 21.045], [10.302, 6.275, 18.794], [1.147, 1.182, 18.43], [2.447, 4.876, 17.31], [5.286, 2.683, 21.043], [5.315, 2.694, 18.816], [8.642, 2.589, 17.215], [0.11, 2.797, 18.934], [1.15, 4.434, 20.765], [1.477, 6.181, 22.583], [3.919, 6.184, 22.519], [0.032, 9.782, 18.874], [6.724, 9.684, 22.57], [2.183, 7.832, 17.735], [4.979, 7.388, 16.647], [9.121, 4.439, 20.56], [3.873, 4.437, 20.562], [9.165, 6.182, 22.523], [4.971, 9.614, 18.937], [1.152, 7.927, 20.763], [4.196, 0.347, 14.681], [5.285, 9.684, 21.046], [1.104, 6.209, 16.97], [1.758, 7.035, 15.3], [6.402, 7.934, 20.753], [4.099, 3.844, 15.305], [8.564, 1.131, 13.512], [0.846, 3.188, 12.775], [7.749, 4.876, 14.987], [9.266, 4.349, 18.354], [4.502, 6.723, 9.414], [4.753, 9.9, 16.39], [6.165, 10.405, 14.285], [5.103, 5.785, 12.832], [6.392, 0.897, 17.446], [1.894, 9.173, 12.117], [10.072, 10.409, 12.918], [7.063, 2.255, 15.156], [3.734, 7.317, 14.87], [7.314, 7.698, 15.436], [9.23, 7.847, 14.698]]}, "run_times": ["melt and quench of 2 cells with the learned potential PET-MAD, 64 runs (160 atoms): 4,083 to 8,524 s each on 4 vCPUs (AMD EPYC).", "r²SCAN relaxation, 127 runs (160 atoms): 105 to 904 s each on 16 vCPUs (AMD EPYC, Intel Xeon).", "HSE06 single point, 4 runs (160 atoms): 442 to 1,433 s each on 16 vCPUs (AMD EPYC, Intel Xeon)."]}